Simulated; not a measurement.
{"formula": "LiYF4", "space_group": "I4_1/a", "property": "the elastic constants, and the bulk, shear and Young's moduli", "method": {"name": "small strains, starting from the crystal as relaxed in r²SCAN+D4", "program": "our DFT code", "run_in": "r²SCAN+D4", "as_run": ["Our DFT code strained the relaxed crystal, in r²SCAN+D4."], "in_general": "The cell is strained slightly along each independent direction, its atoms are relaxed, and the elastic constants are read from the stresses, in the ground state's own method and magnetic order. The moduli are Hill's means for a dense polycrystal at 0 K. They say how a perfect crystal gives at first, and nothing of when it yields or breaks. Our DFT code, VASP or ABINIT gives the forces and stresses, and our own scripts fit the constants to them. Outside our DFT code they also relax the atoms, and they correct VASP's stress for its cutoff."}, "notes": ["Our DFT code strained the relaxed crystal, in r²SCAN+D4."], "structure": {"origin_choice": 2, "cell": {"a": 5.146, "c": 10.715}, "sites": [["Li", "4a", 0, 0.25, 0.125], ["Y", "4b", 0, 0.25, 0.625], ["F", "16f", 0.1636, 0.0299, 0.794]], "relaxed_in": "r²SCAN+D4", "starting_structure": "a measured one from the Crystallography Open Database"}, "values": {"bulk_modulus_in_GPa": 89, "shear_modulus_in_GPa": 34, "Young's_modulus_in_GPa": 90}, "notes_on_the_results": {"notes": ["Elastic constants in GPa (atoms relaxed under strains of about 1%, x along a and y in the plane of a and b): C₁₁ = 128, C₁₂ = 58.5, C₁₃ = 66.1, C₃₃ = 174, C₄₄ = 41.1, C₆₆ = 23.4, C₁₆ = 13.3.", "A polycrystal, by Hill's mean: bulk modulus 88.9 GPa, shear modulus 33.8 GPa, Young's modulus 90.0 GPa, Poisson's ratio 0.33.", "A scan of these strained cells with the program dftd4 found no sharp step in D4."]}, "run_times": {"this_calculation": ["Our DFT code, r²SCAN+D4 relaxation in a fixed cell for the elastic constants, 4 runs (12 atoms, 128 k-points): from 8 s (5 steps) to 33 s (6 steps) on 16 vCPUs (AMD EPYC), summing to 62 s.", "Our DFT code, r²SCAN+D4 relaxation in a fixed cell for the elastic constants (12 atoms, 128 k-points, 1 step): 8 s on 4 vCPUs (AMD EPYC).", "dftd4, D4 dispersion coefficients under strain (12 atoms): 1 s on 4 vCPUs (Intel Xeon).", "Together these used 17 vCPU-minutes."]}}